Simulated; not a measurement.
{"formula": "TaPd3", "space_group": "I4/mmm", "property": "relaxed structure and ground state", "method": {"name": "PBE", "program": "VASP 6.6.1", "in_general": "The crystal is relaxed with density functional theory in VASP, a plane-wave PAW code, using PBE, a GGA functional, with spin. DFT starts from a learned potential's guess (PET-MAD or PET-OMat) where that lies near the starting structure, and from the starting structure too where the guess goes far. A few collinear magnetic orders are tried wherever a moment survives, and the relaxation keeps the starting symmetry unless such an order lowers it. All this is at 0 K, for perfectly ordered crystals, without zero-point energy, spin–orbit coupling, a Hubbard U or long-range dispersion forces. VASP gives the energies, forces and stresses, and our own optimiser moves the atoms and the cell, with the stress corrected for the finite cutoff."}, "values": {"volume_Å3_per_atom": 15.54, "density_g_per_cm3": 13.36, "formation_energy_eV_per_atom": -0.487, "band_gap_eV": 0.0, "magnetic_order": "none"}, "structure": {"cell": {"a": 3.927, "c": 8.061}, "sites": [["Ta", "2a", 0, 0, 0], ["Pd", "2b", 0, 0, 0.5], ["Pd", "4d", 0, 0.5, 0.25]], "relaxed_in": "PBE", "starting_structure": "a measured one from the Crystallography Open Database", "before_relaxation": {"space_group": "I4/mmm", "cell": {"a": 3.88, "c": 7.978}, "sites": [["Ta", "2a", 0, 0, 0], ["Pd", "2b", 0, 0, 0.5], ["Pd", "4d", 0, 0.5, 0.25]]}}, "measured": ["Measured at an unlisted temperature: a = 3.880 Å and c = 7.978 Å (Transactions of the Metallurgical Society of AIME 227, 1028, 1963; COD 1523443). The relaxed volume is 3.5% larger."], "notes_on_the_results": {"notes": ["Relaxed TaPd₃: space group I4/mmm, 4 atoms in the primitive cell, 15.54 Å³ per atom, 13.36 g/cm³", "Neighbours: Ta has 12 Pd (4 at 2.78 and 8 at 2.81 Å) [cuboctahedron]. Pd1 has 4 Ta at 2.78 Å and 8 Pd at 2.81 Å [cuboctahedron]. Pd2 has 8 Pd (4 at 2.78 and 4 at 2.81 Å) and 4 Ta at 2.81 Å [cuboctahedron]. The shortest Ta–Ta distance is 3.93 Å.", "Formation energy: −0.487 eV per atom, from bcc Ta (space group Im-3m) and fcc Pd (space group Fm-3m, ferromagnetic in PBE, unlike the real metal).", "Magnetism: no moments. No lower state came from starting with parallel spins.", "Band gap (PBE): none, so it is a metal. The density of states at the Fermi level, averaged over about 0.1 eV, is 0.36 per eV per atom."]}, "run_times": {"this_calculation": ["VASP, PBE single point, 3 runs (4 atoms, light settings): from 11 s (400 k-points) to 23 s (400 k-points, spin-polarised) on 16 vCPUs, summing to 48 s.", "The learned potential PET-OMat, finite-difference Hessian to precondition DFT's relaxation, 2 runs (4 atoms): 11 to 12 s each on 4 vCPUs.", "VASP, PBE relaxation, 2 runs (4 atoms): 33 s (400 k-points, 3 steps) and 57 s (2,025 k-points, 2 steps) on 16 vCPUs (Intel Xeon).", "VASP, PBE single point with band energies (4 atoms, 800 k-points, bands at 199 k-points): 34 s on 16 vCPUs (Intel Xeon).", "Together these used 47 vCPU-minutes."]}}